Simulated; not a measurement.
{"formula": "Sn3Sb2Se6", "space_group": "P-3", "property": "Mössbauer parameters", "of": {"nucleus": "119Sn"}, "method": {"name": "r²SCAN+rVV10", "program": "dft", "known_error": "In our tests its isomer shifts missed 27 measured ones by 0.12 mm/s on average, and its splittings were typically a quarter off, and too large for tin(II)."}, "notes": ["The parameters are for atoms at rest. Velocities are for the γ ray of 23.87 keV. The splitting has the sign of eQVzz, for the excited level's tabulated quadrupole moment Q of −132 mb (Stone, IAEA, INDC(NDS)-0833, 2021). A site's number counts its element's sites in the structure's order.", "The isomer shift is against CaSnO₃ or SnO₂, from the density at the nucleus by a straight line that is fitted to the measured shifts of 27 sites. How well it ranks similar crystals hasn't been tested.", "Spin–orbit coupling is left out, which can move the gradients at and beside Sn and Sb. In our tests it moved some heavy elements' by next to nothing, and Bi's in Bi₂Se₃ by over half."], "caution": "The crystal's structure or ground state is in some doubt; see the notes after the results.", "structure": {"cell": {"a": 7.335, "c": 6.886}, "sites": [["Sn", "1a", 0, 0, 0], ["Sn", "2d", "1/3", "2/3", 0.4506], ["Sb", "2d", "1/3", "2/3", 0.952], ["Se", "6g", 0.0634, 0.3492, 0.7382]], "relaxed_in": "r²SCAN+rVV10", "starting_structure": "a calculated one from the Alexandria database"}, "values": {"sites": {"Sn1": {"isomer_shift_mm_per_s": 3.79, "quadrupole_splitting_mm_per_s": 0.02, "Vzz_1e21_V_per_m2": -0.27, "asymmetry": 0, "Vzz_axis": "along c"}, "Sn2": {"isomer_shift_mm_per_s": 3.76, "quadrupole_splitting_mm_per_s": 0.18, "Vzz_1e21_V_per_m2": -2.22, "asymmetry": 0, "Vzz_axis": "along c"}}, "mean_isomer_shift_mm_per_s": 3.77}, "ground_state": {"method": "r²SCAN+rVV10", "program": "dft", "energy_above_hull_meV_per_atom": 96, "magnetic_order": "none"}, "notes_on_the_results": {"notes": ["By Löwdin's projections, Sn1's valence shell holds 1.88 s and 1.73 p electrons, of which the p orbital along the axis of Vzz holds 0.58 electrons, and the two across it 0.58 each on average; Sn2's valence shell holds 1.90 s and 1.70 p electrons, of which the p orbital along the axis of Vzz holds 0.58 electrons, and the two across it 0.56 each on average. These counts move charge from anions to cations, so they compare only between sites with like neighbours, and to about 0.03 electron. In our tests an imbalance of under 0.2 electron followed the gradient poorly. In a few test crystals an s electron was worth about +3.6 mm/s of shift, and a p electron −0.4.", "The remaining notes are on the crystal's structure and ground state.", "The ground state's bands, in r²SCAN+rVV10, touch or overlap only slightly, and that functional can close a real gap."]}, "run_times": {"this_property": ["r²SCAN+rVV10 single point with electric field gradients, 2 runs (11 atoms): 12 s (324 k-points) and 25 s (768 k-points) on 16 vCPUs (AMD EPYC).", "r²SCAN+rVV10 single point (11 atoms, 324 k-points): 18 s on 16 vCPUs (AMD EPYC).", "Together these used 15 vCPU-minutes."]}}